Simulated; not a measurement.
{"material": "amorphous Si₅₅B₄₅ oxynitride with 10% N", "nominal_atomic_percent": {"B": 16.73, "N": 6.28, "O": 56.55, "Si": 20.44}, "how_its_cells_were_made": "The learned potential PET-MAD-S 1.6 cooled 6 melts of about 99 atoms (starting temperature 4200 to 4500 K) at 110 to 120 K/ps, with its pressure corrected to DFT's, to 45% of their starting temperature, and then to 300 K in a few ps. VASP, in r²SCAN+rVV10 without spin, then relaxed each glass's atoms and volume at 0 K. Springs kept the hot anions from pairing. So fast a quench leaves more disorder than a real glass has, and the composition may really crystallise or unmix.", "cell": "Number 5 of 6. One cell's values scatter about the glass's.", "atoms_in_the_cell": {"B": 16, "N": 6, "O": 55, "Si": 20}, "structure": {"method": "A learned potential's quench, last relaxed in r²SCAN+rVV10 by our DFT code.", "cubic_cell_side_angstrom": 11.184, "positions_angstrom": {"B": [[9.05, 3.72, 8.44], [4.96, 9.07, 0.31], [2.18, 9.11, 4.1], [1.1, 2.18, 3.4], [0.79, 7.28, 9.35], [9.26, 4.65, 3.47], [4.93, 3.64, 11.11], [7.13, 9.16, 4.64], [5.75, 2.16, 7.95], [7.25, 9.12, 0.96], [5.23, 0.83, 6.05], [1.05, 1.06, 9.4], [1.64, 1.59, 7.73], [5.89, 7.23, 1.53], [7.72, 1.95, 9.43], [0.4, 10.5, 10.82]], "N": [[5.19, 5.39, 7.77], [7.5, 9.42, 6.02], [1.71, 2.29, 9.01], [10.53, 7.44, 9.46], [11.14, 1.39, 3.92], [3.67, 4.02, 5.88]], "O": [[10.02, 10.69, 5.47], [9.82, 4.79, 8.78], [5.21, 4.84, 10.51], [5.08, 8.26, 6.72], [5.1, 4.06, 3.64], [5.11, 10.67, 6.07], [0.79, 5.33, 2.02], [6.49, 4.1, 5.68], [9.47, 5.77, 2.73], [3.95, 2.8, 10.65], [10.9, 7.62, 1.55], [2.15, 7.59, 0.52], [3.89, 9.39, 10.69], [1.67, 3.92, 11.13], [6.17, 1.4, 6.91], [9.55, 3.41, 2.93], [4.46, 2.6, 7.94], [8.55, 3.64, 7.19], [5.69, 5.98, 2.0], [3.12, 4.54, 8.88], [4.01, 7.0, 9.83], [4.8, 7.98, 1.14], [8.53, 2.25, 4.99], [1.08, 2.79, 2.18], [8.54, 11.13, 7.72], [7.14, 7.81, 1.39], [10.44, 10.09, 3.01], [1.84, 8.58, 2.89], [10.73, 10.04, 9.9], [7.94, 9.56, 3.64], [5.48, 3.45, 1.15], [7.69, 0.69, 9.98], [0.99, 5.91, 9.52], [1.77, 8.23, 9.27], [0.88, 0.59, 10.64], [6.22, 10.08, 8.43], [8.85, 2.71, 9.36], [2.28, 2.37, 4.06], [8.8, 4.81, 4.75], [5.92, 8.58, 4.29], [8.34, 9.24, 9.58], [4.81, 6.32, 4.93], [4.43, 1.52, 5.22], [3.26, 8.57, 4.76], [0.88, 0.48, 8.13], [6.18, 9.71, 0.29], [6.54, 2.49, 8.99], [3.27, 4.61, 1.9], [10.11, 5.47, 0.15], [8.38, 9.86, 1.19], [8.7, 0.81, 2.82], [1.41, 10.16, 4.61], [2.11, 1.84, 6.52], [0.87, 9.85, 0.73], [9.91, 9.02, 7.47]], "Si": [[2.58, 3.35, 9.95], [4.7, 7.91, 5.17], [9.48, 1.96, 3.68], [9.03, 10.07, 6.58], [8.88, 10.38, 2.64], [11.14, 10.86, 4.29], [3.13, 2.45, 5.41], [5.08, 4.72, 5.1], [4.56, 5.63, 9.25], [8.05, 3.68, 5.66], [10.53, 5.77, 9.81], [7.66, 10.59, 9.0], [6.01, 9.59, 6.9], [9.87, 8.93, 9.1], [4.13, 4.15, 7.5], [4.88, 4.58, 2.16], [1.11, 8.43, 1.46], [1.76, 4.14, 1.55], [10.59, 6.03, 1.6], [2.96, 8.07, 10.39]]}}, "density": {"method": "The volume that VASP's r²SCAN+rVV10 gave after the learned potential's quench.", "known_error": "It was 4% from the measured density (root mean square) in 45 oxide glasses and dense films.", "g_per_cm3": 2.02}, "thermal_conductivity": {"method": "Calculated by the harmonic theory of Allen and Feldman, in r²SCAN+rVV10 without spin, by our plane-wave PAW DFT code. That relaxed the cell's atoms again at its volume, to 0.003 eV/Å, and found its force constants by perturbation theory, at 500 eV and Γ. They were interpolated to 4×4×4 wavevectors, with the long-ranged forces of the Born charges. A mode's diffusivity sums its couplings to the others by the heat flux, and we gave that sum's delta function a Gaussian's standard deviation of 1.9 meV, which is four spacings of the lower half of the modes. The modes have Bose–Einstein statistics, and the structure is frozen at every temperature. Anharmonicity, the long free paths of sound waves, any electrons' heat and a film's interfaces are left out.", "known_error": "It usually reads low, and it failed its check on films. For about 55 bulk oxide glasses at room temperature, it gave a median 0.8 of the measured value, and 0.65 to 1.1 for eight in ten. About a quarter of those were measured as diffusivities, which we multiplied by our own heat capacities. For 19 oxide and nitride films the median was 0.8 too, but that range was 0.5 to 1.6, and it predicted the changes between one laboratory's films no better than assuming none. In–Zn and In–Ga–Zn oxides read 0.45 to 0.75, and no oxide of Hf or Zr could be checked. Other temperatures are nearly unchecked, and the cold values can be much lower still, as Si₃N₄'s was at 100 K.", "at_300_k_w_per_m_k": 0.674, "along_x_y_and_z_at_300_k_w_per_m_k": [0.681, 0.677, 0.665], "by_temperature_w_per_m_k": {"100 K": 0.332, "150 K": 0.459, "200 K": 0.55, "250 K": 0.62, "300 K": 0.674, "400 K": 0.754, "500 K": 0.808, "600 K": 0.846}}, "dielectric_response": {"method": "Perturbation theory in r²SCAN+rVV10 by our DFT code, on a shifted 2×2×2 mesh, with the ions' part from the harmonic modes at Γ. One soft mode can dominate that part in a cell.", "known_error": "These weren't themselves checked against measurements. In 356 oxide cells both constants were a median 2% above those of a method in VASP, whose static constant erred by about 25% against measured oxides. That one was 1.6 to 1.8 times too high for five of nine films with much La or Zr, and only 0.4 to 0.6 of the four highest measured constants, those of Nb₂O₅, SrTa₂O₆, LaLuO₃ and a bismuth borate.", "electronic_dielectric_constant": 2.18, "static_dielectric_constant": 3.68, "mean_born_charges_e": {"B": 2.13, "N": -1.79, "O": -1.58, "Si": 3.17}}, "run_times": ["r²SCAN+rVV10 relaxation, perturbation theory with a field and Allen–Feldman sums in our DFT code (97 atoms): 389 s on 16 vCPUs (AMD EPYC)."]}